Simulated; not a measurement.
{"formula": "BiCm3O7", "space_group": "Cmcm", "property": "electric field gradients and quadrupole couplings", "method": {"name": "r²SCAN", "program": "dft", "known_error": "In our tests on 74 crystals, none a known magnet or with a U, 83 quadrupole couplings lay typically 10% from the measured ones, but small ones can be far off, and in four salts with nearly degenerate d orbitals Fe's Mössbauer splittings were mostly 1.6 to 3 times too large."}, "notes": ["The gradients are for atoms at rest. Vzz is the tensor's principal value of largest size. A coupling is the size of eQVzz/h, for the isotope's tabulated quadrupole moment Q (Stone, IAEA, INDC(NDS)-0833, 2021, and for Bi arXiv:2503.19488). A site's number counts its element's sites in the structure's order. The gradients are calculated with harder PAW data than usual, which can change the gradients at elements other than Bi by about a tenth.", "Spin–orbit coupling is left out, which can move the gradients at and beside Bi and Cm. In our tests it moved some heavy elements' by next to nothing, and Bi's in Bi₂Se₃ by over half.", "The gradients are those of the magnetic state, whose order, uneven filling of the orbitals or slight distortion can give a site a gradient or an asymmetry that the structure's symmetry forbids. Where it makes a site's atoms differ, the largest is given. An NQR line leaves out the hyperfine field of that order, which would split it.", "The remaining notes are on the crystal's structure and ground state.", "Nearly all the compounds of Cm from which the hull is built are copies of like elements' compounds, so a missing competing phase is likelier than usual.", "The ground state's band edges weren't searched for again with spin–orbit coupling, so its gap with that may be too wide. The ground state's two gaps alone don't show whether spin–orbit coupling has inverted the bands.", "With spin–orbit coupling a gap in r²SCAN is usually too narrow, unless the bands are inverted, so it needn't be nearer the real one than the gap without.", "r²SCAN can choose the wrong magnetic order, or give one to a crystal that really has none."], "caution": "Some of these results are doubtful; see the notes after them.", "values": {"sites": {"Bi": {"Vzz_1e21_V_per_m2": 29.6, "asymmetry": 0.36, "Vzz_axis": "at 78° to its shortest bond (to O)", "isotope": "209Bi", "quadrupole_coupling_size_MHz": 302, "highest_NQR_line_MHz": 49.8}, "Cm1": {"Vzz_1e21_V_per_m2": null}, "Cm2": {"Vzz_1e21_V_per_m2": null}, "O1": {"Vzz_1e21_V_per_m2": -7.13, "asymmetry": 0.77, "isotope": "17O", "quadrupole_coupling_size_MHz": 4.42, "highest_NQR_line_MHz": 1.21}, "O2": {"Vzz_1e21_V_per_m2": -2.32, "asymmetry": 0.84, "isotope": "17O", "quadrupole_coupling_size_MHz": 1.44, "highest_NQR_line_MHz": 0.391}, "O3": {"Vzz_1e21_V_per_m2": -0.81, "asymmetry": 0.85, "isotope": "17O", "quadrupole_coupling_size_MHz": 0.504, "highest_NQR_line_MHz": 0.137}, "O4": {"Vzz_1e21_V_per_m2": 9.4, "asymmetry": 0.13, "isotope": "17O", "quadrupole_coupling_size_MHz": 5.82, "highest_NQR_line_MHz": 1.74}}}, "structure": {"cell": {"a": 7.702, "b": 10.934, "c": 7.807}, "sites": [["Bi", "4a", 0, 0, 0], ["Cm", "4b", 0, 0.5, 0], ["Cm", "8g", 0.234, 0.2346, 0.25], ["O", "4c", 0, 0.0781, 0.25], ["O", "4c", 0, 0.3644, 0.25], ["O", "4c", 0, 0.6305, 0.25], ["O", "16h", 0.2039, 0.125, 0.5305]], "relaxed_in": "r²SCAN", "starting_structure": "a guess, made by putting other elements into another crystal's structure, with its cell estimated from like compounds, by learned potentials and a fit to DFT's volumes"}, "ground_state": {"method": "r²SCAN", "program": "dft", "energy_above_hull_meV_per_atom": 5, "magnetic_order": "antiferromagnetic"}, "notes_on_the_results": {"notes": ["In 10²¹ V/m², Vzz comes out as −39.3 (asymmetry 0.74) at Cm1 and −31.4 (asymmetry 0.68) at Cm2. That isn't given as a value, since the f shell may be partly filled, and this calculation can't be relied on for which of its orbitals are filled.", "By Löwdin's projections, Bi's p orbital along the axis of Vzz holds 0.55 electrons, and the two across it 0.56 each on average. These counts move charge from anions to cations, so they compare only between sites with like neighbours, and to about 0.03 electron. In our tests an imbalance of under 0.2 electron followed the gradient poorly.", "Where the asymmetry is near 1, Vzz's sign and axis say little.", "The remaining notes are on the crystal's structure and ground state.", "At its size, the gap in r²SCAN is typically 20 to 40% too narrow, by our tests, and can be under half the real one."]}, "run_times": {"this_property": ["r²SCAN single point with electric field gradients (44 atoms, 64 k-points, spin-polarised, 800 eV cutoff): 9.3 min on 16 vCPUs (Intel Xeon).", "r²SCAN single point (44 atoms, 64 k-points, spin-polarised): 3.6 min on 16 vCPUs (Intel Xeon).", "Together these used 3.5 vCPU-hours."]}}